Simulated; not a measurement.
{"series": "Ni_ad in monolayer WSe₂", "what_changes": "the biaxial strain", "about": "These values are gathered from the members' own records, and the series may have further members that aren't given here. A pair of members is compared in the methods that have both. The methods disagree on it if two put it in opposite orders, each by more than any stated margin, and it's otherwise too close to tell if one is within that margin. Signs are counted likewise. A percentage is null where the mean size is within the margin. Agreement between methods doesn't show that they're right.", "quantities": [{"quantity": "the neutral defect's formation energy, with every element from its own phase, in eV", "methods_and_checks": ["Plane-wave DFT, of single defects or pairs in free-standing monolayers, in cells of 72 to 252 sites at Γ, with no spin–orbit coupling. Each charge's lowest shape and spin was searched for, and charged cells are corrected to a lone defect. HSE06, r²SCAN+rVV10 and rev-vdW-DF2 are relaxed on their own lattices. The screened hybrid, whose exact exchange follows the sheet's screening, is a single point on HSE06's structure. X_Y is X on a site of Y, v a vacancy, ad an adatom and i an interstitial. The levels missed their lab check, by about 15% of the gap against 12 that were measured on substrates, and ordered those no better than chance. HSE06's type of doping was right in 24 of 26 cases. No formation energy was checked against a measurement."], "members": [{"member": "-2%", "note": "Its reservoir is a metal that HSE06 suits poorly.", "HSE06": 2.13, "r²SCAN+rVV10": 2.36, "rev-vdW-DF2": 2.19}, {"member": "0%", "note": "Its reservoir is a metal that HSE06 suits poorly.", "HSE06": 2.02, "r²SCAN+rVV10": 2.25, "rev-vdW-DF2": 2.08}, {"member": "+2%", "note": "Its reservoir is a metal that HSE06 suits poorly. At the charge 0 the same atoms were 0.3 eV lower as another defect, in r²SCAN+rVV10, which isn't counted.", "HSE06": 1.92, "r²SCAN+rVV10": 2.15, "rev-vdW-DF2": 1.98}, {"member": "+4%", "note": "Its reservoir is a metal that HSE06 suits poorly. At the charge 0 the same atoms were 0.4 eV lower as another defect, in HSE06, which isn't counted.", "HSE06": 1.83, "r²SCAN+rVV10": 2.05, "rev-vdW-DF2": 1.88}], "agreement": {"margin": 0.1, "all methods": {"on_each_member's_sign": {"agree": 4, "disagree": 0}, "on_each_pair's_order": {"agree": 4, "disagree": 0, "too_close_to_tell": 2}}, "r²SCAN+rVV10 against HSE06": {"on_each_member's_sign": {"agree": 4, "disagree": 0}, "on_each_pair's_order": {"agree": 4, "disagree": 0, "too_close_to_tell": 2}, "mean_difference": 0.227, "mean_absolute_difference_as_percent_of_the_mean_size": 11.5, "mean_absolute_difference_in_changes_between_members_as_percent_of_their_mean_size": 3.0}, "rev-vdW-DF2 against HSE06": {"on_each_member's_sign": {"agree": 4, "disagree": 0}, "on_each_pair's_order": {"agree": 4, "disagree": 0, "too_close_to_tell": 2}, "mean_difference": 0.0575, "mean_absolute_difference_as_percent_of_the_mean_size": 2.9, "mean_absolute_difference_in_changes_between_members_as_percent_of_their_mean_size": 3.0}}}, {"quantity": "the (+1/0) level, in eV above the middle of each method's own gap", "methods_and_checks": ["Plane-wave DFT, of single defects or pairs in free-standing monolayers, in cells of 72 to 252 sites at Γ, with no spin–orbit coupling. Each charge's lowest shape and spin was searched for, and charged cells are corrected to a lone defect. HSE06, r²SCAN+rVV10 and rev-vdW-DF2 are relaxed on their own lattices. The screened hybrid, whose exact exchange follows the sheet's screening, is a single point on HSE06's structure. X_Y is X on a site of Y, v a vacancy, ad an adatom and i an interstitial. The levels missed their lab check, by about 15% of the gap against 12 that were measured on substrates, and ordered those no better than chance. HSE06's type of doping was right in 24 of 26 cases. No formation energy was checked against a measurement."], "members": [{"member": "-2%", "note": "HSE06's gap is 2.15 eV.", "HSE06": -0.43, "screened hybrid": -0.88, "r²SCAN+rVV10": -1.02, "rev-vdW-DF2": -1.06}, {"member": "0%", "note": "HSE06's gap is 2.08 eV.", "HSE06": -0.38, "screened hybrid": -0.83, "r²SCAN+rVV10": -0.98, "rev-vdW-DF2": -1.08}, {"member": "+2%", "note": "HSE06's gap is 1.79 eV. At the charge 0 the same atoms were 0.3 eV lower as another defect, in r²SCAN+rVV10, which isn't counted.", "HSE06": -0.2, "screened hybrid": -0.67, "r²SCAN+rVV10": -0.82, "rev-vdW-DF2": -0.97}, {"member": "+4%", "note": "HSE06's gap is 1.49 eV. At the charge 0 the same atoms were 0.4 eV lower as another defect, in HSE06, which isn't counted.", "HSE06": -0.06, "screened hybrid": -0.56, "r²SCAN+rVV10": -0.69, "rev-vdW-DF2": -0.76}], "agreement": {"margin": 0.1, "all methods": {"on_each_member's_sign": {"agree": 3, "disagree": 0, "too_close_to_tell": 1}, "on_each_pair's_order": {"agree": 4, "disagree": 0, "too_close_to_tell": 2}}, "screened hybrid against HSE06": {"on_each_member's_sign": {"agree": 3, "disagree": 0, "too_close_to_tell": 1}, "on_each_pair's_order": {"agree": 5, "disagree": 0, "too_close_to_tell": 1}, "mean_difference": -0.468, "mean_absolute_difference_as_percent_of_the_mean_size": 174.8, "mean_absolute_difference_in_changes_between_members_as_percent_of_their_mean_size": 13.2}, "r²SCAN+rVV10 against HSE06": {"on_each_member's_sign": {"agree": 3, "disagree": 0, "too_close_to_tell": 1}, "on_each_pair's_order": {"agree": 5, "disagree": 0, "too_close_to_tell": 1}, "mean_difference": -0.61, "mean_absolute_difference_as_percent_of_the_mean_size": 228.0, "mean_absolute_difference_in_changes_between_members_as_percent_of_their_mean_size": 10.9}, "rev-vdW-DF2 against HSE06": {"on_each_member's_sign": {"agree": 3, "disagree": 0, "too_close_to_tell": 1}, "on_each_pair's_order": {"agree": 4, "disagree": 0, "too_close_to_tell": 2}, "mean_difference": -0.7, "mean_absolute_difference_as_percent_of_the_mean_size": 261.7, "mean_absolute_difference_in_changes_between_members_as_percent_of_their_mean_size": 32.6}}}]}